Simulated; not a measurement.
{"formula": "HgZnTe2", "space_group": "I-42d", "property": "dielectric response", "method": {"name": "r²SCAN perturbation theory for the field, and r²SCAN+rVV10 finite displacements for the vibrations, at 0 K", "program": "dft", "known_error": "In our tests against measurements, in r²SCAN, electronic permittivities of main-group and closed-shell compounds were typically 4% too high (65 crystals), and static ones under 20 were 4% off (85, mostly measured at room temperature)."}, "notes": ["In our tests on crystals that have gaps under 1.5 eV and no Pb or Bi, the electronic permittivity was up to 40% off.", "The indices and the reflectance, at normal incidence, hold well below the gap and above the vibrations, and the polarisability is by Clausius and Mossotti's relation. A single permittivity is a mean over directions, and the single index and the reflectance follow from the mean electronic permittivity. The principal indices are listed lowest first, and the birefringence is their spread.", "Tensors have x along a and y in the plane of a and b, and a Born tensor is that of the atom at its site's listed position, with a row for each direction of the field.", "The listed frequencies are harmonic, at Γ and transverse, with each degenerate set given once. Stability away from Γ wasn't calculated.", "The static permittivity is for a cell that keeps its shape, so it leaves out any part from a piezoelectric strain.", "The remaining notes are on the crystal's structure and ground state.", "The ground state's two gaps alone don't show whether spin–orbit coupling has inverted the bands.", "Without spin–orbit coupling, a narrow gap in r²SCAN+rVV10 of a compound of Sb, Te, Hg or Tl can be too wide as well as too narrow.", "With spin–orbit coupling a gap in r²SCAN+rVV10 is usually too narrow, unless the bands are inverted, so it needn't be nearer the real one than the gap without."], "caution": "Some of these results are doubtful; see the notes after them.", "values": {"static_permittivity": 15.7, "electronic_permittivity": 10.3, "ionic_permittivity": 5.35, "refractive_index": 3.22, "principal_refractive_indices": [3.187, 3.231, 3.231], "birefringence": 0.044, "reflectance_below_the_gap": 0.276, "electronic_polarisability_Å3_per_formula_unit": 22.5, "static_permittivity_tensor": [[15.4, 0, 0], [0, 15.4, 0], [0, 0, 16.3]], "electronic_permittivity_tensor": [[10.4, 0, 0], [0, 10.4, 0], [0, 0, 10.2]], "born_charges_e": [{"site": "Hg", "mean": 2.76, "tensor": [[2.79, -0.19, 0], [0.19, 2.79, 0], [0, 0, 2.71]]}, {"site": "Zn", "mean": 2.09, "tensor": [[2.08, 0.21, 0], [-0.21, 2.08, 0], [0, 0, 2.12]]}, {"site": "Te", "mean": -2.43, "tensor": [[-2.44, 0, 0], [0, -2.43, 0.14], [0, 0.13, -2.41]]}], "infrared_active_frequencies_cm-1": [25, 37, 55, 109, 129, 133, 167, 176, 185], "permittivity_that_each_adds": [0.21, 0.93, 0.72, 0.84, 0.76, 0.44, 0.62, 0.47, 0.35], "other_optical_frequencies_cm-1": [38, 127, 127, 127, 139, 180], "highest_polar_longitudinal_frequency_cm-1": 196}, "structure": {"cell": {"a": 6.312, "c": 12.513}, "sites": [["Hg", "4a", 0, 0, 0], ["Zn", "4b", 0, 0, 0.5], ["Te", "8d", 0.2757, 0.25, 0.125]], "relaxed_in": "r²SCAN+rVV10", "starting_structure": "a calculated one from the Open Quantum Materials Database"}, "ground_state": {"method": "r²SCAN+rVV10", "program": "dft", "energy_above_hull_meV_per_atom": 3, "magnetic_order": "none"}, "notes_on_the_results": {"notes": ["The least direct gap is only 0.59 eV in r²SCAN, whose gaps are usually too narrow, so the electronic permittivity and the figures that follow from it may be too large. In our tests r²SCAN's ε∞ was 7% above measurement in GaAs, but 29% in Cu₂O, whose band edge has d states.", "Of the 5.35 that the ions add to the mean permittivity, 0.93 comes from the vibration at 37 cm⁻¹ (kinetic energy 42% Hg, 34% Te and 25% Zn), 0.84 from that at 109 cm⁻¹ (45% Hg, 37% Te and 18% Zn) and 0.76 from that at 129 cm⁻¹ (72% Te and 20% Hg). The lowest vibration that adds 0.1 or more is at 25 cm⁻¹ (69% Hg and 26% Te), and adds 0.21. The polar vibrations' mean frequency, weighted by what each adds and taken over inverse squares, is 61 cm⁻¹.", "The lowest optical vibration's kinetic energy is 69% Hg and 26% Te, and the highest one's 55% Zn and 45% Te.", "Spin–orbit coupling may invert the bands, and these values, which leave it out, could then be far off."]}, "run_times": {"this_property": ["r²SCAN+rVV10 finite-difference Γ-point phonons with their ground state (8 atoms, 147 k-points): 53 s on 16 vCPUs (AMD EPYC).", "r²SCAN DFPT permittivity and Born charges with their ground state (8 atoms, 147 k-points, 147-point k-mesh for the density and further k-points of its own for the field's response): 79 s on 16 vCPUs (AMD EPYC).", "Together these used 35 vCPU-minutes."]}}